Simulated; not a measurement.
{"formula": "ScNb2Al", "space_group": "P4/mmm", "property": "relaxed structure and formation energy", "method": {"name": "r²SCAN", "program": "dft", "known_error": "On alloys and other crystals with few anions or none in our tests, it missed measured formation enthalpies by 0.05 eV per atom and volumes by 1.5% on average. Its competing phases and elements may have used any of our builds. Put on one zero, their energies agreed within 0.13 meV per atom in nine of ten, but about one magnetic run in fifty ended in another state."}, "notes": ["A learned potential took the relaxation's first steps, and DFT finished it. No distortion of lower symmetry was looked for, except any that an order of spins or orbitals brings, so the crystal may be unstable against one.", "The hull is built from a list of measured and predicted phases of these elements, in the same method. Most of those were relaxed by a learned potential and then loosely by DFT, which in a few left the potential's cell as it was.", "In our tests the cohesive energies of 22 transition metals missed by 0.4 eV per atom on average, and a compound carries its elements' errors in proportion.", "The states at the Fermi level are averaged over about 0.1 eV.", "The formation energy is relative to hcp Sc (ferromagnetic in r²SCAN, unlike the real metal; the moments lower that metal by about 40 meV per Sc atom), bcc Nb and fcc Al.", "Our list of phases has no other structure of this formula, so none was compared."], "structure": {"cell": {"a": 4.009, "c": 4.579}, "sites": [["Sc", "1a", 0, 0, 0], ["Nb", "2e", 0, 0.5, 0.5], ["Al", "1c", 0.5, 0.5, 0]], "relaxed_in": "r²SCAN", "before_relaxation": {"source": "a calculated one from the Alexandria database", "space_group": "P4/mmm", "cell": {"a": 4.024, "c": 4.576}, "sites": [["Sc", "1a", 0, 0, 0], ["Nb", "2e", 0, 0.5, 0.5], ["Al", "1c", 0.5, 0.5, 0]]}}, "values": {"formation_energy_eV_per_atom": -0.16, "energy_above_hull_meV_per_atom": 112, "cohesive_energy_eV_per_atom": 5.28, "band_gap_eV": 0.0, "states_at_fermi_level_per_eV_per_atom": 0.6, "unenhanced_sommerfeld_coefficient_mJ_per_K2_per_mol_of_atoms": 1.4, "density_g_per_cm3": 5.81, "volume_Å3_per_atom": 18.4, "magnetic_order": "none", "dimensions_of_bonding": 3, "is_polar": false, "nearest_neighbours_Å": {"Nb–Nb": 2.84, "Sc–Al": 2.84}, "neighbours": {"Sc": "4 Al at 2.84 Å and 8 Nb at 3.04 Å [cuboctahedron]", "Nb": "4 Nb at 2.84 Å, 4 Sc at 3.04 Å and 4 Al at 3.04 Å [cuboctahedron]", "Al": "4 Sc at 2.84 Å and 8 Nb at 3.04 Å [cuboctahedron]"}, "lowest_mixture_of_other_formulas": [{"formula": "Nb2Al", "space_group": "P4_2/mnm", "share_of_atoms": 0.5, "formation_energy_eV_per_atom": -0.349, "structure_is_from": "the Materials Project"}, {"formula": "Sc3Al", "space_group": "P6_3/mmc", "share_of_atoms": 0.333, "formation_energy_eV_per_atom": -0.295, "structure_is_from": "the Materials Project"}, {"formula": "Nb", "share_of_atoms": 0.167}], "energy_above_that_mixture_meV_per_atom": 112}, "notes_on_the_results": {"notes": ["No lower state came from starting with parallel or opposed spins."]}, "run_times": {"relaxation_and_ground_state": ["The learned potential PET-MAD, first guess at the structure, which DFT may not use (4 atoms): 15 s on 4 vCPUs (Intel Xeon).", "r²SCAN single point, 10 runs: from 5 s (4 atoms, 128 k-points, spin-polarised) to 16 s (4 atoms, 432 k-points, spin-polarised, light settings) on 4 vCPUs, summing to 87 s.", "r²SCAN relaxation (4 atoms, 490 k-points, 6 steps): 14 s on 4 vCPUs (Intel Xeon).", "r²SCAN relaxation (4 atoms, 2,880 k-points, 5 steps): 7 s on 16 vCPUs (AMD EPYC).", "r²SCAN single point with band energies (4 atoms, 588 k-points, bands at 250 k-points): 11 s on 4 vCPUs (Intel Xeon).", "Together these used 10 vCPU-minutes."]}}